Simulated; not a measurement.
{"material": "amorphous H₃₇C₃₅B₂₈ at 2.288 g/cm³", "family": "covalent amorphous films", "design": {"base": "C", "second": "B", "second_percent": 28, "third": "H", "third_percent": 37, "fourth": null, "fourth_percent": 0, "packing": 100}, "nominal_atomic_percent": {"B": 28.0, "C": 35.0, "H": 37.0}, "method": "One cell of this glass, which learned potentials quenched from the melt and DFT then relaxed. One cell's values scatter about the glass's. Springs hindered gas molecules from forming while it was hot, and where there is Si they also hinder any O from bonding to C or H. The density is an input. So fast a quench leaves far more dangling bonds than a real film has, and the composition may really crystallise or unmix. VASP then calculated the cells in r²SCAN+rVV10 at one k-point, without spin. A cell counts as relaxed if no force is over 0.15 eV/Å. A learned potential proposes how the ions follow a strain or a field, and directions in which it slides are pinned. That can leave one cell's modulus a fifth too high. The moduli are Voigt's averages, an upper bound. Neighbours are counted within 0.4 Å of the sum of their covalent radii but not across four-membered rings, and their means are over the atoms other than hydrogen. The mean bond length averages each kind of bond's median, and leaves out bonds to hydrogen. The formation energy is from the elements' crystals and molecules, whose runs had their own cutoff and k-meshes, with no correction. The electrons' responses are plain r²SCAN's. The spectrum is of independent electrons on a finer mesh, with the empty bands raised by HSE06's shift. The index is at 633 nm, from ε∞ in a finite field, with that spectrum's dispersion. A defect's absorption can pull a cell's index below √ε∞.", "check_against_measurements": {"summary": "Against measurements on deposited films, at their measured densities, this method's mean error, and its root-mean-square error in a change, were: Young's modulus 15% high and 31% (9 cases, and 4 with no value); index 31% high and 76% (10 cases, and 7 with no value); dielectric constant κ 4% low and 23% (13 cases, and 1 with no value). Over amorphous materials of all sorts, they were 1% high and 2% for 50 bond lengths, and 1% high and 13% for 53 coordination numbers. The index did no better than predicting no change. No formation energy or thermal conductivity was compared.", "properties": {"Young's modulus": {"bar": "missed, with an error in a change of 31%, against a bar of 22% and 143% for predicting no change", "least_change_taken_as_resolved": "37%"}, "dielectric constant κ": {"bar": "missed, with an error in a change of 23%, against a bar of 15% and 40% for predicting no change", "least_change_taken_as_resolved": "27%"}, "mean bond length": {"bar": "missed, with an error in a change of 2.7% among films, against a bar of 2% and 22% for predicting no change", "least_change_taken_as_resolved": "4%"}, "mean coordination number": {"bar": "missed, with an error in a change of 13% (15% among films), against a bar of 10% and 69% for predicting no change", "least_change_taken_as_resolved": "17%"}}, "failed": {"refractive index": "an error in a change of 76%, against a bar of 3.5% and 18% for predicting no change"}}, "atoms_in_the_cell": {"B": 38, "C": 48, "H": 50}, "density_g_per_cm3": 2.288, "youngs_modulus_gpa": 294.906, "mean_coordination": 4.5, "mean_bond_length_angstrom": 1.634, "formation_energy_ev_per_atom": 0.27, "pressure_gpa": 20.041, "static_dielectric_constant": 7.626, "refractive_index": 2.696, "bulk_modulus_gpa": 221.161, "shear_modulus_gpa": 115.4, "electronic_dielectric_constant": 6.182, "hse06_gap_between_levels_at_gamma_ev": 2.072, "failures": [], "structure_from_the_learned_potential": {"cubic_cell_side_angstrom": 9.098, "positions_angstrom": {"B": [[1.48, 1.275, 2.083], [5.545, 5.487, 8.2], [5.932, 4.086, 1.352], [8.517, 0.645, 7.678], [8.299, 4.767, 8.753], [0.967, 5.632, 6.573], [1.23, 1.196, 7.275], [5.767, 1.03, 7.955], [1.656, 3.178, 5.546], [3.061, 1.782, 7.603], [4.768, 6.872, 7.593], [0.664, 8.619, 7.323], [8.773, 1.187, 0.329], [8.563, 4.635, 6.726], [1.552, 4.837, 1.688], [6.796, 5.343, 0.419], [0.856, 5.401, 8.963], [4.88, 2.807, 8.282], [8.993, 4.131, 2.389], [8.061, 7.192, 7.783], [5.685, 1.328, 4.794], [4.093, 0.228, 7.335], [4.261, 0.143, 3.28], [5.05, 8.203, 0.845], [1.389, 4.768, 3.455], [4.098, 4.22, 0.826], [6.875, 3.724, 8.881], [3.609, 7.334, 1.59], [3.8, 5.67, 8.697], [2.0, 6.188, 2.706], [1.635, 8.026, 5.951], [5.145, 5.534, 0.734], [6.49, 8.736, 3.582], [6.763, 0.603, 2.155], [5.231, 5.145, 3.498], [2.355, 8.733, 7.321], [5.166, 0.78, 1.533], [8.901, 8.618, 8.974]], "C": [[2.172, 1.914, 6.236], [0.607, 0.197, 1.236], [8.934, 5.925, 7.693], [2.969, 2.533, 3.34], [5.04, 6.8, 1.563], [7.734, 7.647, 0.091], [9.021, 7.045, 3.844], [0.936, 4.127, 6.454], [7.647, 6.529, 1.037], [2.998, 8.072, 8.565], [7.645, 1.655, 1.348], [7.714, 4.632, 3.196], [5.133, 7.897, 3.766], [7.07, 0.87, 7.077], [5.761, 1.109, 3.226], [0.158, 4.157, 0.849], [3.058, 1.096, 3.898], [5.5, 1.732, 0.245], [3.178, 1.194, 5.357], [1.708, 6.53, 5.499], [2.873, 6.826, 0.305], [0.454, 2.944, 3.375], [1.804, 3.326, 3.999], [0.299, 1.884, 8.235], [5.841, 3.995, 7.73], [4.571, 1.722, 7.092], [3.876, 8.919, 1.77], [7.323, 4.73, 5.69], [7.502, 8.661, 4.78], [4.325, 4.753, 4.668], [4.664, 3.646, 5.641], [1.14, 6.195, 4.082], [6.669, 2.504, 0.637], [8.452, 2.745, 4.418], [6.594, 0.315, 5.721], [6.254, 4.143, 2.883], [6.966, 6.164, 5.328], [1.814, 0.471, 3.398], [5.375, 6.643, 2.971], [4.537, 2.042, 5.618], [7.839, 4.071, 4.505], [8.034, 7.215, 4.974], [3.275, 8.907, 5.988], [6.11, 3.827, 6.269], [2.617, 2.411, 1.887], [2.638, 3.764, 1.214], [1.574, 6.374, 0.914], [4.583, 8.219, 8.387]], "H": [[1.522, 8.753, 1.031], [0.886, 8.074, 8.51], [3.71, 8.125, 5.397], [1.925, 8.502, 3.257], [4.391, 6.795, 6.485], [2.698, 8.899, 0.092], [7.157, 6.878, 1.914], [3.114, 0.414, 1.326], [2.791, 1.907, 8.734], [5.783, 8.72, 5.973], [6.033, 6.505, 7.614], [7.151, 8.491, 2.407], [6.366, 6.606, 6.094], [0.937, 8.767, 5.368], [0.548, 3.203, 0.549], [6.24, 6.077, 4.548], [3.971, 3.434, 8.9], [7.376, 7.675, 6.985], [1.256, 3.776, 7.42], [3.473, 1.954, 1.408], [5.11, 7.643, 4.813], [0.32, 8.04, 3.726], [9.085, 2.842, 7.95], [8.683, 7.258, 5.83], [3.297, 4.714, 4.331], [6.568, 2.86, 6.09], [8.794, 2.323, 5.363], [6.834, 8.249, 0.107], [7.64, 5.689, 3.23], [3.99, 3.903, 6.466], [8.38, 0.177, 4.605], [7.696, 2.067, 4.003], [2.728, 6.176, 5.557], [8.113, 3.848, 7.74], [7.235, 1.938, 6.934], [8.602, 6.197, 1.371], [6.071, 3.159, 3.293], [0.072, 8.771, 2.017], [0.907, 7.169, 1.209], [0.486, 1.972, 2.782], [3.159, 6.663, 2.738], [3.911, 3.053, 3.441], [2.298, 3.543, 0.21], [1.745, 4.863, 8.445], [6.469, 6.613, 3.027], [8.162, 2.255, 2.072], [0.992, 0.621, 4.089], [4.335, 5.633, 5.308], [8.601, 6.853, 2.881], [3.296, 4.986, 7.867]]}}, "structure_relaxed_by_dft": {"cubic_cell_side_angstrom": 9.098, "positions_angstrom": {"B": [[1.592, 1.155, 1.968], [5.532, 5.457, 8.25], [5.942, 4.015, 1.491], [8.586, 0.691, 7.64], [8.268, 4.736, 8.826], [0.897, 5.635, 6.52], [1.294, 1.218, 7.301], [5.911, 1.238, 7.955], [1.678, 3.165, 5.593], [3.253, 2.046, 7.643], [4.717, 6.813, 7.657], [0.736, 8.707, 7.321], [8.77, 1.208, 0.293], [8.501, 4.646, 6.669], [1.586, 4.765, 1.615], [6.831, 5.333, 0.475], [0.853, 5.415, 9.005], [4.818, 2.776, 8.191], [8.865, 4.194, 2.379], [7.945, 7.133, 7.803], [5.727, 1.361, 4.724], [4.329, 0.161, 7.278], [4.228, 0.129, 3.284], [5.124, 8.273, 0.83], [1.249, 4.625, 3.481], [4.122, 4.288, 0.988], [6.92, 3.702, 8.767], [3.721, 7.39, 1.502], [3.809, 5.627, 8.784], [1.994, 6.021, 2.741], [1.638, 8.001, 5.856], [5.246, 5.495, 0.813], [6.454, 8.75, 3.578], [6.733, 0.557, 2.076], [5.18, 5.186, 3.561], [2.322, 8.535, 7.265], [5.131, 0.824, 1.522], [8.91, 8.64, 8.921]], "C": [[2.28, 1.978, 6.316], [0.611, 0.177, 1.207], [8.848, 5.879, 7.694], [2.968, 2.512, 3.338], [5.063, 6.793, 1.619], [7.723, 7.672, 0.072], [9.017, 7.027, 3.848], [0.795, 4.104, 6.374], [7.65, 6.573, 1.055], [3.001, 8.029, 8.54], [7.621, 1.665, 1.318], [7.662, 4.685, 3.194], [5.1, 7.932, 3.799], [7.176, 1.005, 7.036], [5.77, 1.114, 3.193], [0.177, 4.178, 0.909], [3.038, 1.086, 3.905], [5.434, 1.831, 0.263], [3.212, 1.209, 5.374], [1.683, 6.483, 5.48], [2.89, 6.813, 0.34], [0.474, 3.096, 3.475], [1.873, 3.308, 4.06], [0.413, 1.913, 8.277], [5.784, 3.986, 7.727], [4.708, 1.652, 7.028], [3.868, 8.909, 1.761], [7.231, 4.751, 5.693], [7.506, 8.679, 4.737], [4.263, 4.753, 4.687], [4.642, 3.629, 5.628], [1.081, 6.1, 4.075], [6.6, 2.657, 0.744], [8.396, 2.788, 4.4], [6.653, 0.403, 5.698], [6.216, 4.163, 3.06], [6.948, 6.219, 5.375], [1.775, 0.5, 3.372], [5.384, 6.659, 3.042], [4.577, 2.025, 5.556], [7.714, 4.093, 4.486], [8.034, 7.238, 4.981], [3.304, 8.941, 6.049], [6.058, 3.843, 6.259], [2.626, 2.382, 1.88], [2.698, 3.715, 1.168], [1.6, 6.345, 0.968], [4.577, 8.202, 8.381]], "H": [[1.481, 8.665, 0.976], [0.825, 7.984, 8.442], [3.771, 8.161, 5.464], [1.833, 8.513, 3.305], [4.331, 6.716, 6.546], [2.711, 8.902, 0.009], [7.133, 6.935, 1.915], [3.093, 0.368, 1.276], [2.944, 1.45, 8.625], [5.845, 8.807, 6.006], [6.013, 6.475, 7.69], [7.145, 8.493, 2.388], [6.418, 6.661, 6.192], [1.021, 8.762, 5.231], [0.521, 3.197, 0.609], [6.179, 6.204, 4.64], [3.492, 3.195, 8.123], [7.459, 7.751, 6.962], [1.234, 3.994, 7.369], [3.504, 1.933, 1.426], [5.094, 7.705, 4.857], [0.364, 8.003, 3.759], [0.205, 2.892, 7.944], [8.692, 7.314, 5.838], [3.227, 4.708, 4.404], [6.533, 2.887, 6.093], [8.664, 2.325, 5.345], [6.854, 8.324, 0.106], [7.56, 5.744, 3.216], [3.96, 3.863, 6.443], [8.391, 0.182, 4.516], [7.72, 2.094, 3.885], [2.693, 6.092, 5.565], [8.074, 3.625, 8.101], [7.388, 2.063, 6.843], [8.613, 6.285, 1.413], [6.063, 3.147, 3.432], [0.058, 8.77, 1.993], [0.94, 7.115, 1.352], [0.615, 2.402, 2.638], [3.176, 6.122, 2.821], [3.917, 3.03, 3.428], [2.378, 3.509, 0.152], [1.705, 4.864, 8.444], [6.475, 6.64, 3.088], [8.169, 2.142, 2.117], [0.899, 0.749, 3.974], [4.298, 5.63, 5.345], [8.563, 6.902, 2.889], [3.31, 4.901, 7.98]]}}, "run_times": ["melt and quenches on learned NEPs in LAMMPS, and an anneal on PET-MAD-S 1.6, 6 runs (133 to 136 atoms): 9,072 to 10,923 s each on 4 vCPUs (AMD EPYC).", "r²SCAN+rVV10 relaxation in VASP, 6 runs (133 to 136 atoms): 399 to 1,210 s each on 16 vCPUs (AMD EPYC, Intel Xeon).", "r²SCAN response to a field in VASP, 4 runs (135 to 136 atoms): 341 to 740 s each on 16 vCPUs (AMD EPYC, Intel Xeon).", "r²SCAN+rVV10 force constants in VASP, 3 runs (135 to 136 atoms): 536 to 1,068 s each on 16 vCPUs (AMD EPYC).", "r²SCAN+rVV10 elastic constants in VASP, 6 runs (133 to 136 atoms): 945 to 3,603 s each on 16 vCPUs (AMD EPYC, Intel Xeon).", "HSE06 levels in VASP, 4 runs (135 to 136 atoms): 53 to 91 s each on 16 vCPUs (AMD EPYC, Intel Xeon).", "r²SCAN optical spectrum in VASP, 4 runs (135 to 136 atoms): 239 to 394 s each on 16 vCPUs (AMD EPYC).", "r²SCAN+rVV10 force constants in VASP, with no result: 679 s on 16 vCPUs (AMD EPYC)."]}